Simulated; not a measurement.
{"formula": "C11H18O3S2", "space_group": "C2", "property": "effective masses", "method": {"name": "r²SCAN+rVV10 without spin–orbit coupling or phonons, as the bare bands' conductivity masses, averaged over each edge's carriers at 300 K", "program": "The DFT code and BoltzTraP2 26.3.1"}, "notes": ["A carrier's mass is the harmonic mean over directions.", "The distance to the next band is the least at one k-point, among the states within 0.1 eV of the edge.", "A density-of-states mass gives the effective density of states at 300 K, and can lie under the conductivity mass where a band isn't parabolic.", "Values are capped at 50 mₑ. A heavier mass is only rough, and the interpolation's noise can make it far too light.", "Coordinates of k are in the reciprocal axes of the conventional cell.", "The remaining notes are on the crystal's structure and ground state.", "In a crystal of molecules, the gap in r²SCAN+rVV10 was typically 35 to 45% narrower than by G₀W₀ in our tests."], "values": {"electron_mass_mₑ": 50, "electron_masses_by_direction_mₑ": {"along a": 27, "along b": 48, "normal to the ab plane": "over 50"}, "electron_density_of_states_mass_mₑ": 13, "effective_density_of_conduction_states_at_300_K_per_cm3": 1.2e+21, "conduction_bottom_at": "zone-boundary point k = (1, 0, 0)", "distance_to_the_next_conduction_band_eV": 0.14, "hole_mass_mₑ": 16, "hole_masses_by_direction_mₑ": {"at 9° from the normal to the bc plane": 11, "across that direction": 22}, "hole_density_of_states_mass_mₑ": 8.5, "effective_density_of_valence_states_at_300_K_per_cm3": 6.3e+20, "valence_top_at": "zone-boundary point k = (1, 0, −0.5)", "distance_to_the_next_valence_band_eV": 0.01}, "structure": {"cell": {"a": 13.811, "b": 7.837, "c": 11.33, "beta": 102.34}, "sites": [["C", "4c", 0.0166, 0, 0.3243], ["C", "4c", 0.0348, 0.4856, 0.6509], ["C", "4c", 0.0827, 0.5934, 0.2454], ["C", "4c", 0.1075, 0.0552, 0.4172], ["C", "4c", 0.1165, 0.3505, 0.0606], ["C", "4c", 0.1342, 0.7607, 0.2245], ["C", "4c", 0.1767, 0.9078, 0.4625], ["C", "4c", 0.1788, 0.7334, 0.1129], ["C", "4c", 0.1958, 0.42, 0.1635], ["C", "4c", 0.2313, 0.774, 0.7975], ["C", "4c", 0.2467, 0.5782, 0.128], ["H", "4c", 0.0031, 0.3606, 0.6226], ["H", "4c", 0.0233, 0.8993, 0.6394], ["H", "4c", 0.0339, 0.1073, 0.7022], ["H", "4c", 0.0243, 0.5679, 0.1638], ["H", "4c", 0.0756, 0.5319, 0.585], ["H", "4c", 0.085, 0.4751, 0.7393], ["H", "4c", 0.0623, 0.2663, 0.0911], ["H", "4c", 0.083, 0.1092, 0.4953], ["H", "4c", 0.1172, 0.7162, 0.0346], ["H", "4c", 0.1379, 0.8062, 0.4995], ["H", "4c", 0.1469, 0.1565, 0.3807], ["H", "4c", 0.1807, 0.8107, 0.7137], ["H", "4c", 0.1866, 0.1024, 0.8026], ["H", "4c", 0.1881, 0.7504, 0.8659], ["H", "4c", 0.2192, 0.8477, 0.0969], ["H", "4c", 0.2388, 0.951, 0.533], ["H", "4c", 0.2295, 0.0528, 0.9563], ["H", "4c", 0.2307, 0.1568, 0.2185], ["O", "4c", 0.0417, 0.6071, 0.3457], ["O", "4c", 0.1133, 0.3774, 0.9546], ["O", "4c", 0.1505, 0.4534, 0.2642], ["S", "4c", 0.0426, 0.9299, 0.1816], ["S", "4c", 0.2362, 0.8175, 0.3487]], "relaxed_in": "r²SCAN+rVV10", "starting_structure": "a measured one from the Crystallography Open Database"}, "ground_state": {"method": "r²SCAN+rVV10", "program": "dft", "energy_above_hull_meV_per_atom": 164, "magnetic_order": "none"}, "notes_on_the_results": {"notes": ["The conduction band comes within 0.02 eV of its bottom at the zone-boundary point k = (1, 0, −0.5) too.", "Electrons, whose edge lies at the zone-boundary point k = (1, 0, 0): 26.8 mₑ along a, 48.1 along b and 520 normal to the ab plane, with a harmonic mean of 50.0. Their band comes within 0.02 eV of that edge at the zone-boundary point k = (1, 0, −0.5), where the gap counts as direct. Their density-of-states mass, with all bands and valleys, is 13.5 mₑ. At the edge's own wavevector, the next band lies 0.24 eV higher. Among the states within 0.1 eV of the edge, that vertical distance falls to about 0.14 eV."], "on_the_method": {"known_error": "We have no test on crystals of molecules or on bands as narrow as its electrons' and holes', whose masses depend strongly on the functional, and whose real carriers often hop as small polarons."}}, "run_times": {"this_property": ["r²SCAN+rVV10 single point with band energies, 4 runs (68 atoms, 18 k-points): from 30 s (bands at 46 k-points) to 4.1 min (bands at 320 k-points) on 16 vCPUs, summing to 6.8 min.", "BoltzTraP2, band interpolation and Boltzmann transport (68 atoms, 6 bands, 56 irreducible k-points): 3 s on 4 vCPUs (AMD EPYC).", "Together these used 1.8 vCPU-hours."]}}